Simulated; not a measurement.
{"formula": "Ni3VS4", "space_group": "P-43m", "property": "magnetic ground state among collinear orders", "method": {"name": "r²SCAN", "program": "dft", "known_error": "On metals of V to Ni other than oxides and halides in our tests, it told rightly whether a magnet has a net moment or is an antiferromagnet in 82 of 96, made strong magnets' net moments 14% too large on average, and gave moments to 13 of 22 that have no magnetic order. Its competing phases and elements may have used any of our builds. Put on one zero, their energies agreed within 0.13 meV per atom in nine of ten, but about one magnetic run in fifty ended in another state."}, "notes": ["The moments are spins alone, and a site's is that within a sphere whose radius is about 0.4 of its atom's shortest bond.", "Moments that are too large can reverse the polarisation's sign, as they do in iron.", "In our tests r²SCAN made most magnetic metals' net moments too large, a few by over half. A weak moment can be several times too large, and even a large one may not be real.", "Without a U, r²SCAN can turn an insulating sulfide or selenide with moments into a metal, as r²SCAN did GaV₄S₈ in our tests, though most such metals had no gap in HSE06 either."], "caution": "Some of these results are doubtful; see the notes after them.", "values": {"magnetic_order": "ferromagnetic", "kind_of_order_is_decided_in_this_method": true, "net_moment_μB_per_formula_unit": 2.97, "magnetisation_T": 0.24, "site_moments_μB": {"Ni": 0.77, "V": -0.03, "S": 0.1}, "spin_polarisation_at_fermi_level_percent": -73, "list_of_orders": [{"order": "parallel spins", "energy_meV_per_magnetic_atom": 0}, {"order": "spins opposed in 1/3 of the Ni–Ni pairs at 3.70 Å and 1/3 at 5.24 Å", "energy_meV_per_magnetic_atom": 26}, {"order": "spins opposed in half of the Ni–Ni pairs at 3.70 Å and 2/3 at 5.24 Å (0.5 μB on Ni)", "energy_meV_per_magnetic_atom": 47}, {"order": "spins opposed in 1/3 of the Ni–Ni pairs at 5.24 Å (0.7 μB on only 1/3 of the Ni)", "energy_meV_per_magnetic_atom": 55}]}, "structure": {"cell": {"a": 5.24}, "sites": [["Ni", "3c", 0, 0.5, 0.5], ["V", "1b", 0.5, 0.5, 0.5], ["S", "4e", 0.2582, 0.2582, 0.2582]], "relaxed_in": "r²SCAN", "starting_structure": "a calculated one from the Open Quantum Materials Database"}, "ground_state": {"method": "r²SCAN", "program": "dft", "energy_above_hull_meV_per_atom": 5}, "notes_on_the_results": {"notes": ["By their coarse meshes of k-points, the list's energies can be several meV off.", "The polarisation is averaged over about 0.1 eV, and is negative since it favours the minority spin.", "This is the lowest state found from nine collinear starts. The list's distances and energies, per Ni, are from rougher runs with fewer k-points, on the structure relaxed from parallel spins. With the two compared states relaxed and with the full k-points, the best other state lies 25 meV per Ni higher. The list leaves out further states, from +58 up.", "It isn't a half-metal: the majority spin has a gap of 1.38 eV, but the Fermi level lies 0.07 eV below it."]}}